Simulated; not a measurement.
{"material": "amorphous Ge₃₀Te₃₈Se₃₂", "nominal_atomic_percent": {"Ge": 30.0, "Se": 32.0, "Te": 38.0}, "how_its_cells_were_made": "A learned potential (a NEP) cooled 6 melts of about 100 atoms (starting temperature 1200 K) at 0.7 K/ps, under 0.3 GPa, and another, PET-MAD, annealed them. VASP, in r²SCAN+rVV10 without spin, then relaxed each glass's atoms and volume at 0 K. The melts were cooled under a load, which was chosen to bring six trial glasses near their measured densities. So fast a quench leaves more disorder than a real glass has, and the composition may really crystallise or unmix.", "cell": "Number 5 of 6. One cell's values scatter about the glass's.", "atoms_in_the_cell": {"Ge": 30, "Se": 32, "Te": 38}, "structure": {"method": "A learned potential's quench, last relaxed in r²SCAN+rVV10 by our DFT code.", "cubic_cell_side_angstrom": 14.778, "positions_angstrom": {"Ge": [[0.33, 2.62, 8.58], [9.95, 2.86, 12.68], [1.48, 14.18, 9.51], [2.64, 10.91, 8.4], [12.24, 9.31, 3.45], [3.23, 3.64, 3.54], [0.25, 8.67, 6.55], [9.27, 13.02, 6.35], [10.05, 6.47, 8.71], [12.78, 4.76, 14.38], [0.65, 0.02, 5.98], [9.4, 9.23, 6.05], [12.35, 5.5, 11.2], [2.03, 6.68, 1.51], [3.78, 13.07, 0.11], [10.24, 1.77, 5.03], [1.51, 1.21, 1.1], [11.29, 9.03, 11.36], [1.47, 14.7, 13.12], [2.78, 13.58, 3.17], [12.89, 11.03, 14.44], [1.88, 9.37, 13.89], [6.81, 13.74, 4.44], [10.54, 12.43, 11.78], [10.46, 2.91, 1.72], [0.41, 11.58, 3.85], [6.71, 6.68, 6.66], [7.59, 14.14, 10.75], [3.98, 8.33, 11.43], [6.59, 2.13, 11.57]], "Se": [[9.95, 14.14, 10.25], [10.91, 7.56, 6.69], [10.3, 11.1, 7.23], [10.45, 0.83, 2.85], [14.16, 13.81, 4.25], [14.73, 13.49, 7.85], [12.92, 11.26, 2.07], [8.17, 3.85, 11.26], [3.33, 12.71, 9.74], [0.58, 13.88, 0.42], [8.05, 5.27, 7.98], [2.41, 1.54, 9.14], [13.06, 7.67, 10.58], [13.47, 10.24, 5.46], [0.22, 10.99, 13.29], [14.13, 4.51, 12.44], [2.32, 8.87, 5.38], [6.42, 0.98, 9.48], [8.97, 12.85, 4.0], [6.99, 6.22, 4.34], [4.51, 2.94, 12.34], [14.66, 2.29, 6.25], [13.57, 7.27, 3.14], [1.37, 2.22, 13.73], [3.77, 14.27, 12.76], [12.09, 11.1, 10.55], [0.03, 13.98, 11.38], [1.96, 9.08, 1.48], [7.18, 9.02, 6.96], [12.58, 2.67, 0.63], [7.44, 0.31, 12.92], [3.78, 0.48, 1.58]], "Te": [[6.73, 13.27, 6.99], [11.17, 9.13, 14.01], [0.38, 9.77, 8.91], [11.59, 4.03, 9.18], [5.94, 6.59, 11.34], [13.16, 1.86, 10.08], [2.68, 11.4, 5.78], [9.46, 9.19, 3.42], [5.26, 4.37, 1.7], [7.76, 2.51, 5.59], [13.97, 6.29, 6.93], [11.89, 13.38, 13.8], [6.81, 11.68, 10.55], [6.16, 8.37, 0.92], [0.92, 5.21, 8.85], [6.52, 1.37, 3.47], [10.55, 5.58, 13.19], [5.21, 12.08, 3.13], [9.0, 8.29, 10.43], [8.42, 11.2, 12.72], [3.44, 5.29, 14.6], [4.4, 4.56, 10.31], [10.98, 0.14, 6.92], [4.08, 10.42, 13.01], [1.72, 7.28, 12.31], [6.45, 8.64, 3.64], [2.09, 6.0, 3.94], [3.23, 0.0, 5.58], [4.1, 3.51, 6.16], [10.17, 5.01, 3.18], [7.53, 5.89, 0.56], [0.71, 2.67, 3.0], [14.1, 6.89, 0.68], [4.2, 6.07, 7.26], [4.44, 9.11, 8.96], [8.42, 2.9, 0.15], [6.42, 12.93, 0.78], [11.84, 3.83, 5.01]]}}, "density": {"method": "The volume that VASP's r²SCAN+rVV10 gave after the learned potential's quench.", "known_error": "It was about 4% under the measured density in 32 chalcogenide glasses and films.", "g_per_cm3": 4.92}, "thermal_conductivity": {"method": "Calculated by the harmonic theory of Allen and Feldman, in r²SCAN+rVV10 without spin, by our plane-wave PAW DFT code. That relaxed the cell's atoms again at its volume, to 0.003 eV/Å, and found its force constants by perturbation theory, at 300 eV and Γ. They were interpolated to 4×4×4 wavevectors, with the long-ranged forces of the Born charges. A mode's diffusivity sums its couplings to the others by the heat flux, and we gave that sum's delta function a Gaussian's standard deviation of 0.33 meV, which is four spacings of the lower half of the modes. The modes have Bose–Einstein statistics, and the structure is frozen at every temperature. Anharmonicity, the long free paths of sound waves, any electrons' heat and a film's interfaces are left out.", "known_error": "It usually reads low, and it failed its check on changes. For about 35 chalcogenide glasses and films at room temperature, it gave a median of about 0.75 of the measured value, and 0.6 to 1.15 for eight in ten. Most bulk selenides read about 0.7, as did Ge₂Sb₂Te₅, the best-measured film, while one laboratory's films and two Te-rich glasses mostly read high. It followed the changes among bulk Ge–Ga–Se glasses, but among like tellurides it did worse than assuming none. Other temperatures are unchecked, and many such glasses soften or crystallise below 600 K.", "cautions": ["Some of these results are doubtful; see the notes after them."], "at_300_k_w_per_m_k": 0.138, "along_x_y_and_z_at_300_k_w_per_m_k": [0.122, 0.149, 0.142], "by_temperature_w_per_m_k": {"100 K": 0.128, "150 K": 0.133, "200 K": 0.136, "250 K": 0.137, "300 K": 0.138, "400 K": 0.138, "500 K": 0.139, "600 K": 0.139}, "notes_on_the_results": {"cautions": ["In this cell, some interpolated modes away from Γ are imaginary, and are left out."]}}, "dielectric_response": {"method": "Perturbation theory in r²SCAN+rVV10 by our DFT code, on one shifted k-point, with the ions' part from the harmonic modes at Γ. One soft mode can dominate that part in a cell.", "known_error": "These weren't checked against measurements, and defect levels in a quenched cell's gap can inflate them. In 99 chalcogenide cells the electronic constant was a median 6% above that of a method in VASP, and the static one 9%. In this cell, the program warned that the k-points may be too few for this response.", "electronic_dielectric_constant": 10.7, "static_dielectric_constant": 17.2, "mean_born_charges_e": {"Ge": 2.28, "Se": -1.54, "Te": -0.5}}, "run_times": ["r²SCAN+rVV10 relaxation, perturbation theory with a field and Allen–Feldman sums in our DFT code (100 atoms): 1,257 s on 16 vCPUs (AMD EPYC)."]}